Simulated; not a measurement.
{"material": "amorphous Si₃N₄ on GaN", "family": "amorphous insulators on GaN and silicon carbide", "design": {"channel": "GaN", "host": "Si", "guest": null, "share": 0.4, "nitrogen": 1}, "what": "one periodic stack of amorphous Si₃N₄ and GaN(0001), with two interfaces", "formula": "Ga120H18N206Si60", "method": "Quenched from the melt with the learned potential PET-MAD, and partly relaxed in r²SCAN with the channel's inner planes held. The barriers use this stack's line-up, HSE06 edges for the channel, and dielectric-dependent PBE0 edges for the vibrating glass. The channel is two mirrored halves, whose backs are capped with hydrogen and face each other across a gap.", "check_against_measurements": {"summary": "Barriers for holes were compared with 18 photoemission values from three groups, mostly of simple oxides on GaN. A change of insulator within one group's values was 0.63 eV off, against 1.03 eV for predicting no change, but among the metal oxides alone it was hardly better than predicting no change. Barriers for electrons failed the same check (1.6 eV off, no better than no change), and oxynitrides, the interface's own dipole and the other properties are unchecked.", "properties": {"barrier for holes": {"bar": "missed, with an error in a change of 0.63 eV, where 0.5 was allowed and predicting no change gives 1.03", "least_change_taken_as_resolved": "0.65 eV"}}, "failed": {"barrier for electrons": "an error in a change of 1.63 eV, against a bar of 0.50 and 1.60 for predicting no change"}}, "known_limit": "Against 12 measured cases on GaN and SiC, ten of this method's conduction edges were within about 0.8 eV, as often high as low. MgO's was about 3 eV too low, and that of an oxide of Al and Ti 1.5 eV too high. So a change in the barrier for electrons between insulators was no better than predicting none.", "caveats": ["By our own rule, a cell is partly crystallised if its cations' strongest Bragg peak is over half a perfect crystal's. Glassy ones have 0.15 to 0.4 of it, and some lie between.", "The hybrid's gaps of these glasses can miss those of real films by about 2 eV either way. Silica's is 9.9 eV against a measured 8.9 (Afanas'ev and Stesmans, 2000), and MgO's barriers on GaN are 2.3 eV for holes and 0.1 for electrons, against a measured 1.2 and 2.8 (Supardan and colleagues, 2019)."], "against_photoemission": "In this design's mean, the barrier for holes is 0.41 eV above one group's measured value.", "quench_ps": 13.8, "partly_crystallised": false, "strongest_bragg_peak_of_the_cations": 0.305, "barriers_ev": {"electrons": 1.149, "holes": 0.351}, "r2scan_gap_at_one_k_point_ev": 0.084, "largest_force_left_ev_angstrom": 0.145, "structure_from_learned_potential": {"lattice_angstrom": [[9.567, 5.524, 0.0], [-9.567, 5.524, 0.0], [0.0, 0.0, 45.351]], "sites_fractional": [["Ga", 0.9937, 0.4893, 0.6198], ["Ga", 0.1663, 0.8327, 0.618], ["Ga", 0.9927, 0.9884, 0.6159], ["Ga", 0.1626, 0.3241, 0.6188], ["Ga", 0.3313, 0.6654, 0.625], ["Ga", 0.3314, 0.1632, 0.6164], ["Ga", 0.4949, 0.4927, 0.6181], ["Ga", 0.6626, 0.8244, 0.6193], ["Ga", 0.5035, 0.9994, 0.6194], ["Ga", 0.6648, 0.329, 0.6208], ["Ga", 0.8291, 0.6581, 0.6172], ["Ga", 0.8425, 0.1644, 0.6167], ["N", 0.1654, 0.6618, 0.608], ["N", 0.3357, 0.9987, 0.6042], ["N", 0.1631, 0.1566, 0.6029], ["N", 0.3296, 0.5003, 0.6068], ["N", 0.495, 0.8272, 0.6066], ["N", 0.498, 0.3273, 0.6043], ["N", 0.6636, 0.6585, 0.6042], ["N", 0.8258, 0.9897, 0.6034], ["N", 0.6717, 0.1658, 0.6058], ["N", 0.8299, 0.4938, 0.6044], ["N", 0.9952, 0.8225, 0.6035], ["N", 0.0053, 0.335, 0.6024], ["Ga", 0.1671, 0.6651, 0.5628], ["Ga", 0.334, 1.0, 0.5611], ["Ga", 0.1664, 0.166, 0.5605], ["Ga", 0.3324, 0.5009, 0.5626], ["Ga", 0.4987, 0.8318, 0.5625], ["Ga", 0.5005, 0.3329, 0.5611], ["Ga", 0.6666, 0.6659, 0.5611], ["Ga", 0.8318, 0.9985, 0.5608], ["Ga", 0.6674, 0.167, 0.562], ["Ga", 0.833, 0.4989, 0.5615], ["Ga", 0.9994, 0.8318, 0.5607], ["Ga", 0.0011, 0.3343, 0.5606], ["N", 0.0, 0.5, 0.5473], ["N", 0.1667, 0.8333, 0.5473], ["N", 0.0, 0.0, 0.5473], ["N", 0.1667, 0.3333, 0.5473], ["N", 0.3333, 0.6667, 0.5473], ["N", 0.3333, 0.1667, 0.5473], ["N", 0.5, 0.5, 0.5473], ["N", 0.6667, 0.8333, 0.5473], ["N", 0.5, 0.0, 0.5473], ["N", 0.6667, 0.3333, 0.5473], ["N", 0.8333, 0.6667, 0.5473], ["N", 0.8333, 0.1667, 0.5473], ["Ga", 0.0, 0.5, 0.5041], ["Ga", 0.1667, 0.8333, 0.5041], ["Ga", 0.0, 0.0, 0.5041], ["Ga", 0.1667, 0.3333, 0.5041], ["Ga", 0.3333, 0.6667, 0.5041], ["Ga", 0.3333, 0.1667, 0.5041], ["Ga", 0.5, 0.5, 0.5041], ["Ga", 0.6667, 0.8333, 0.5041], ["Ga", 0.5, 0.0, 0.5041], ["Ga", 0.6667, 0.3333, 0.5041], ["Ga", 0.8333, 0.6667, 0.5041], ["Ga", 0.8333, 0.1667, 0.5041], ["N", 0.1667, 0.6667, 0.49], ["N", 0.3333, 1.0, 0.49], ["N", 0.1667, 0.1667, 0.49], ["N", 0.3333, 0.5, 0.49], ["N", 0.5, 0.8333, 0.49], ["N", 0.5, 0.3333, 0.49], ["N", 0.6667, 0.6667, 0.49], ["N", 0.8333, 1.0, 0.49], ["N", 0.6667, 0.1667, 0.49], ["N", 0.8333, 0.5, 0.49], ["N", 0.0, 0.8333, 0.49], ["N", 1.0, 0.3333, 0.49], ["Ga", 0.1667, 0.6667, 0.4469], ["Ga", 0.3333, 1.0, 0.4469], ["Ga", 0.1667, 0.1667, 0.4469], ["Ga", 0.3333, 0.5, 0.4469], ["Ga", 0.5, 0.8333, 0.4469], ["Ga", 0.5, 0.3333, 0.4469], ["Ga", 0.6667, 0.6667, 0.4469], ["Ga", 0.8333, 1.0, 0.4469], ["Ga", 0.6667, 0.1667, 0.4469], ["Ga", 0.8333, 0.5, 0.4469], ["Ga", 0.0, 0.8333, 0.4469], ["Ga", 1.0, 0.3333, 0.4469], ["N", 0.0, 0.5, 0.4328], ["N", 0.1667, 0.8333, 0.4328], ["N", 0.0, 0.0, 0.4328], ["N", 0.1667, 0.3333, 0.4328], ["N", 0.3333, 0.6667, 0.4328], ["N", 0.3333, 0.1667, 0.4328], ["N", 0.5, 0.5, 0.4328], ["N", 0.6667, 0.8333, 0.4328], ["N", 0.5, 0.0, 0.4328], ["N", 0.6667, 0.3333, 0.4328], ["N", 0.8333, 0.6667, 0.4328], ["N", 0.8333, 0.1667, 0.4328], ["Ga", 0.0, 0.5, 0.3896], ["Ga", 0.1667, 0.8333, 0.3896], ["Ga", 0.0, 0.0, 0.3896], ["Ga", 0.1667, 0.3333, 0.3896], ["Ga", 0.3333, 0.6667, 0.3896], ["Ga", 0.3333, 0.1667, 0.3896], ["Ga", 0.5, 0.5, 0.3896], ["Ga", 0.6667, 0.8333, 0.3896], ["Ga", 0.5, 0.0, 0.3896], ["Ga", 0.6667, 0.3333, 0.3896], ["Ga", 0.8333, 0.6667, 0.3896], ["Ga", 0.8333, 0.1667, 0.3896], ["N", 0.1667, 0.6667, 0.3755], ["N", 0.3333, 1.0, 0.3755], ["N", 0.1667, 0.1667, 0.3755], ["N", 0.3333, 0.5, 0.3755], ["N", 0.5, 0.8333, 0.3755], ["N", 0.5, 0.3333, 0.3755], ["N", 0.6667, 0.6667, 0.3755], ["N", 0.8333, 1.0, 0.3755], ["N", 0.6667, 0.1667, 0.3755], ["N", 0.8333, 0.5, 0.3755], ["N", 0.0, 0.8333, 0.3755], ["N", 1.0, 0.3333, 0.3755], ["H", 0.3333, 1.0, 0.353], ["H", 0.1667, 0.1667, 0.353], ["H", 0.3333, 0.5, 0.353], ["H", 0.5, 0.8333, 0.353], ["H", 0.6667, 0.6667, 0.353], ["H", 0.6667, 0.1667, 0.353], ["H", 0.8333, 0.5, 0.353], ["H", 0.0, 0.8333, 0.353], ["H", 1.0, 0.3333, 0.353], ["Ga", 0.9939, 0.5023, 0.9986], ["Ga", 0.1714, 0.8342, 0.9969], ["Ga", 0.9961, 0.0044, 0.9994], ["Ga", 0.1618, 0.3341, 0.0007], ["Ga", 0.3356, 0.6699, 0.9997], ["Ga", 0.3291, 0.1675, 0.0034], ["Ga", 0.4934, 0.5014, 0.0011], ["Ga", 0.6677, 0.8393, 0.0003], ["Ga", 0.4995, 0.0109, 0.0018], ["Ga", 0.6636, 0.3406, 0.0033], ["Ga", 0.8275, 0.6733, 0.9992], ["Ga", 0.831, 0.1724, 0.0024], ["N", 0.1664, 0.6672, 0.0122], ["N", 0.3276, 0.9995, 0.0154], ["N", 0.1619, 0.1676, 0.0151], ["N", 0.3286, 0.5033, 0.0148], ["N", 0.5009, 0.8401, 0.0123], ["N", 0.4959, 0.3361, 0.0155], ["N", 0.6608, 0.6709, 0.0139], ["N", 0.8304, 0.0019, 0.0147], ["N", 0.6665, 0.1752, 0.0163], ["N", 0.831, 0.5084, 0.0145], ["N", 0.0021, 0.8368, 0.011], ["N", 0.9984, 0.3391, 0.0141], ["Ga", 0.1665, 0.6669, 0.0565], ["Ga", 0.3319, 0.9991, 0.0579], ["Ga", 0.1656, 0.1667, 0.0579], ["Ga", 0.3325, 0.5003, 0.0577], ["Ga", 0.5002, 0.834, 0.0572], ["Ga", 0.4996, 0.3336, 0.0584], ["Ga", 0.6663, 0.6671, 0.0575], ["Ga", 0.8334, 0.0, 0.0578], ["Ga", 0.6668, 0.1677, 0.0586], ["Ga", 0.8339, 0.5015, 0.0575], ["Ga", 0.0012, 0.834, 0.0561], ["Ga", 0.0003, 0.3348, 0.0574], ["N", 0.0, 0.5, 0.0714], ["N", 0.1667, 0.8333, 0.0714], ["N", 0.0, 0.0, 0.0714], ["N", 0.1667, 0.3333, 0.0714], ["N", 0.3333, 0.6667, 0.0714], ["N", 0.3333, 0.1667, 0.0714], ["N", 0.5, 0.5, 0.0714], ["N", 0.6667, 0.8333, 0.0714], ["N", 0.5, 0.0, 0.0714], ["N", 0.6667, 0.3333, 0.0714], ["N", 0.8333, 0.6667, 0.0714], ["N", 0.8333, 0.1667, 0.0714], ["Ga", 0.0, 0.5, 0.1145], ["Ga", 0.1667, 0.8333, 0.1145], ["Ga", 0.0, 0.0, 0.1145], ["Ga", 0.1667, 0.3333, 0.1145], ["Ga", 0.3333, 0.6667, 0.1145], ["Ga", 0.3333, 0.1667, 0.1145], ["Ga", 0.5, 0.5, 0.1145], ["Ga", 0.6667, 0.8333, 0.1145], ["Ga", 0.5, 0.0, 0.1145], ["Ga", 0.6667, 0.3333, 0.1145], ["Ga", 0.8333, 0.6667, 0.1145], ["Ga", 0.8333, 0.1667, 0.1145], ["N", 0.1667, 0.6667, 0.1287], ["N", 0.3333, 1.0, 0.1287], ["N", 0.1667, 0.1667, 0.1287], ["N", 0.3333, 0.5, 0.1287], ["N", 0.5, 0.8333, 0.1287], ["N", 0.5, 0.3333, 0.1287], ["N", 0.6667, 0.6667, 0.1287], ["N", 0.8333, 1.0, 0.1287], ["N", 0.6667, 0.1667, 0.1287], ["N", 0.8333, 0.5, 0.1287], ["N", 0.0, 0.8333, 0.1287], ["N", 1.0, 0.3333, 0.1287], ["Ga", 0.1667, 0.6667, 0.1718], ["Ga", 0.3333, 1.0, 0.1718], ["Ga", 0.1667, 0.1667, 0.1718], ["Ga", 0.3333, 0.5, 0.1718], ["Ga", 0.5, 0.8333, 0.1718], ["Ga", 0.5, 0.3333, 0.1718], ["Ga", 0.6667, 0.6667, 0.1718], ["Ga", 0.8333, 1.0, 0.1718], ["Ga", 0.6667, 0.1667, 0.1718], ["Ga", 0.8333, 0.5, 0.1718], ["Ga", 0.0, 0.8333, 0.1718], ["Ga", 1.0, 0.3333, 0.1718], ["N", 0.0, 0.5, 0.1859], ["N", 0.1667, 0.8333, 0.1859], ["N", 0.0, 0.0, 0.1859], ["N", 0.1667, 0.3333, 0.1859], ["N", 0.3333, 0.6667, 0.1859], ["N", 0.3333, 0.1667, 0.1859], ["N", 0.5, 0.5, 0.1859], ["N", 0.6667, 0.8333, 0.1859], ["N", 0.5, 0.0, 0.1859], ["N", 0.6667, 0.3333, 0.1859], ["N", 0.8333, 0.6667, 0.1859], ["N", 0.8333, 0.1667, 0.1859], ["Ga", 0.0, 0.5, 0.2291], ["Ga", 0.1667, 0.8333, 0.2291], ["Ga", 0.0, 0.0, 0.2291], ["Ga", 0.1667, 0.3333, 0.2291], ["Ga", 0.3333, 0.6667, 0.2291], ["Ga", 0.3333, 0.1667, 0.2291], ["Ga", 0.5, 0.5, 0.2291], ["Ga", 0.6667, 0.8333, 0.2291], ["Ga", 0.5, 0.0, 0.2291], ["Ga", 0.6667, 0.3333, 0.2291], ["Ga", 0.8333, 0.6667, 0.2291], ["Ga", 0.8333, 0.1667, 0.2291], ["N", 0.1667, 0.6667, 0.2432], ["N", 0.3333, 1.0, 0.2432], ["N", 0.1667, 0.1667, 0.2432], ["N", 0.3333, 0.5, 0.2432], ["N", 0.5, 0.8333, 0.2432], ["N", 0.5, 0.3333, 0.2432], ["N", 0.6667, 0.6667, 0.2432], ["N", 0.8333, 1.0, 0.2432], ["N", 0.6667, 0.1667, 0.2432], ["N", 0.8333, 0.5, 0.2432], ["N", 0.0, 0.8333, 0.2432], ["N", 1.0, 0.3333, 0.2432], ["H", 0.3333, 1.0, 0.2657], ["H", 0.1667, 0.1667, 0.2657], ["H", 0.3333, 0.5, 0.2657], ["H", 0.5, 0.8333, 0.2657], ["H", 0.6667, 0.6667, 0.2657], ["H", 0.6667, 0.1667, 0.2657], ["H", 0.8333, 0.5, 0.2657], ["H", 0.0, 0.8333, 0.2657], ["H", 1.0, 0.3333, 0.2657], ["N", 0.1875, 0.2739, 0.6579], ["Si", 0.8406, 0.0909, 0.7248], ["Si", 0.1308, 0.3955, 0.886], ["N", 0.2523, 0.0225, 0.8033], ["Si", 0.004, 0.8458, 0.6722], ["N", 0.3265, 0.7185, 0.7412], ["N", 0.8568, 0.0799, 0.9053], ["N", 0.9232, 0.9189, 0.8804], ["N", 0.5068, 0.8314, 0.8151], ["N", 0.7891, 0.6499, 0.8552], ["N", 0.0554, 0.0713, 0.8236], ["N", 0.494, 0.5034, 0.8603], ["N", 0.2091, 0.7252, 0.8006], ["Si", 0.7133, 0.3667, 0.8044], ["Si", 0.4593, 0.4945, 0.8969], ["N", 0.9763, 0.9705, 0.6581], ["Si", 0.7458, 0.7411, 0.9321], ["N", 0.5739, 0.4054, 0.715], ["Si", 0.2197, 0.0405, 0.7662], ["Si", 0.0046, 0.5207, 0.9226], ["Si", 0.5457, 0.28, 0.6881], ["N", 0.4622, 0.3438, 0.9093], ["Si", 0.5927, 0.5327, 0.7859], ["N", 0.46, 0.8626, 0.9168], ["N", 0.5294, 0.0192, 0.7579], ["N", 0.7765, 0.1464, 0.6966], ["N", 0.5072, 0.0708, 0.9624], ["N", 0.0749, 0.2365, 0.8678], ["Si", 0.2922, 0.7609, 0.9342], ["N", 0.3202, 0.166, 0.959], ["Si", 0.9575, 0.9355, 0.7981], ["N", 0.9546, 0.5153, 0.9584], ["N", 0.2931, 0.4664, 0.9058], ["N", 0.8314, 0.658, 0.6652], ["N", 0.1099, 0.6669, 0.7094], ["N", 0.8197, 0.2832, 0.862], ["N", 0.8122, 0.9165, 0.728], ["Si", 0.7159, 0.4579, 0.7385], ["Si", 0.4454, 0.3649, 0.8363], ["Si", 0.1589, 0.1716, 0.947], ["Si", 0.8957, 0.677, 0.8859], ["Si", 0.9976, 0.3215, 0.7738], ["N", 0.6054, 0.6509, 0.811], ["Si", 0.4671, 0.4661, 0.7269], ["N", 0.5509, 0.8923, 0.7085], ["Si", 0.5201, 0.0313, 0.8994], ["Si", 0.6835, 0.1706, 0.7704], ["N", 0.0425, 0.494, 0.7604], ["N", 0.8446, 0.4809, 0.7141], ["N", 0.575, 0.6532, 0.9159], ["N", 0.9895, 0.306, 0.8124], ["N", 0.7052, 0.3427, 0.766], ["Si", 0.8076, 0.5184, 0.9462], ["Si", 0.6394, 0.6537, 0.8478], ["Si", 0.4297, 0.0681, 0.7344], ["Si", 0.026, 0.0959, 0.8917], ["N", 0.0408, 0.3782, 0.7075], ["N", 0.5815, 0.7791, 0.7614], ["N", 0.0251, 0.8686, 0.7098], ["N", 0.2422, 0.8579, 0.9557], ["N", 0.3606, 0.6583, 0.9538], ["Si", 0.6894, 0.7476, 0.7398], ["Si", 0.1448, 0.3144, 0.7225], ["N", 0.931, 0.193, 0.6536], ["N", 0.6542, 0.3515, 0.9568], ["Si", 0.665, 0.1889, 0.9495], ["Si", 0.3411, 0.3311, 0.6742], ["Si", 0.7079, 0.1352, 0.8422], ["N", 0.0364, 0.7045, 0.8629], ["N", 0.8153, 0.0614, 0.8437], ["N", 0.9422, 0.4502, 0.6608], ["N", 0.349, 0.2029, 0.8555], ["Si", 0.2864, 0.7361, 0.704], ["Si", 0.3139, 0.4757, 0.945], ["N", 0.876, 0.4895, 0.8205], ["N", 0.6993, 0.8608, 0.9502], ["N", 0.6724, 0.1747, 0.9123], ["N", 0.4856, 0.0108, 0.6606], ["Si", 0.007, 0.5022, 0.7233], ["N", 0.6384, 0.7706, 0.6598], ["Si", 0.1649, 0.663, 0.8713], ["Si", 0.3414, 0.1827, 0.8932], ["Si", 0.5079, 0.8462, 0.8527], ["N", 0.9945, 0.3674, 0.9109], ["Si", 0.528, 0.7662, 0.9327], ["N", 0.5554, 0.1592, 0.7092], ["N", 0.1744, 0.3287, 0.9584], ["Si", 0.8375, 0.2356, 0.8974], ["N", 0.7859, 0.6525, 0.9571], ["Si", 0.8389, 0.0441, 0.945], ["N", 0.4922, 0.4774, 0.6605], ["Si", 0.8266, 0.4928, 0.6756], ["N", 0.17, 0.8633, 0.7592], ["N", 0.6819, 0.1945, 0.8092], ["N", 0.3047, 0.3143, 0.8125], ["N", 0.0506, 0.0136, 0.7647], ["N", 0.9901, 0.0481, 0.9579], ["Si", 0.5991, 0.052, 0.6907], ["N", 0.0238, 0.1366, 0.7111], ["N", 0.8427, 0.1826, 0.7574], ["N", 0.3114, 0.3753, 0.7093], ["N", 0.8021, 0.9132, 0.7962], ["N", 0.3098, 0.9204, 0.7087], ["Si", 0.2096, 0.6232, 0.7708], ["N", 0.3304, 0.7359, 0.8557], ["Si", 0.2925, 0.4096, 0.7838], ["N", 0.1024, 0.4935, 0.8592], ["N", 0.1471, 0.3219, 0.7606], ["N", 0.5863, 0.4076, 0.8118], ["Si", 0.9881, 0.1735, 0.8337], ["N", 0.1647, 0.6555, 0.91], ["Si", 0.3291, 0.0001, 0.6732], ["N", 0.7947, 0.1565, 0.9614], ["Si", 0.7858, 0.9449, 0.8707], ["N", 0.8638, 0.5418, 0.9096], ["Si", 0.0302, 0.1349, 0.6692], ["N", 0.3505, 0.6901, 0.6739], ["N", 0.6319, 0.7984, 0.864], ["Si", 0.987, 0.9762, 0.73], ["N", 0.717, 0.6078, 0.7564], ["N", 0.576, 0.6473, 0.7094], ["Si", 0.9199, 0.3004, 0.6783], ["Si", 0.4987, 0.8556, 0.7456], ["N", 0.3759, 0.1865, 0.6715], ["N", 0.456, 0.4648, 0.9602], ["Si", 0.6342, 0.8091, 0.7974], ["N", 0.175, 0.138, 0.9102], ["N", 0.3814, 0.0591, 0.9078], ["Si", 0.2325, 0.1399, 0.8245], ["N", 0.672, 0.3584, 0.6626], ["N", 0.3444, 0.148, 0.7445], ["Si", 0.6416, 0.6261, 0.6731], ["Si", 0.1541, 0.8411, 0.7963], ["Si", 0.4817, 0.337, 0.9468], ["N", 0.4444, 0.4659, 0.764], ["Si", 0.3527, 0.0299, 0.9462], ["Si", 0.92, 0.6594, 0.8324], ["N", 0.5661, 0.0156, 0.8639], ["N", 0.8841, 0.81, 0.9052], ["Si", 0.1377, 0.8218, 0.7242], ["N", 0.9859, 0.7918, 0.8071], ["Si", 0.52, 0.7548, 0.6855], ["Si", 0.9521, 0.404, 0.8382], ["N", 0.1666, 0.8777, 0.6585], ["N", 0.2869, 0.5568, 0.795], ["Si", 0.3317, 0.7, 0.8177]]}, "structure_after_r2scan": {"lattice_angstrom": [[9.567, 5.524, 0.0], [-9.567, 5.524, 0.0], [0.0, 0.0, 45.351]], "sites_fractional": [["Ga", 0.9966, 0.4905, 0.6195], ["Ga", 0.1694, 0.8339, 0.6179], ["Ga", 0.9951, 0.9897, 0.6155], ["Ga", 0.1654, 0.3258, 0.6185], ["Ga", 0.3339, 0.6662, 0.6244], ["Ga", 0.3324, 0.1638, 0.6148], ["Ga", 0.4978, 0.4938, 0.6179], ["Ga", 0.665, 0.8255, 0.6191], ["Ga", 0.5061, 0.0007, 0.6191], ["Ga", 0.6672, 0.3303, 0.6205], ["Ga", 0.8322, 0.6597, 0.6168], ["Ga", 0.8453, 0.1656, 0.6166], ["N", 0.1675, 0.663, 0.6077], ["N", 0.3381, 0.9993, 0.604], ["N", 0.1637, 0.1578, 0.6026], ["N", 0.3325, 0.5007, 0.6065], ["N", 0.4979, 0.8285, 0.6064], ["N", 0.5006, 0.3284, 0.6042], ["N", 0.6663, 0.6599, 0.6041], ["N", 0.8283, 0.9909, 0.6034], ["N", 0.6744, 0.1673, 0.6058], ["N", 0.8322, 0.495, 0.6044], ["N", 0.9983, 0.8243, 0.6035], ["N", 0.0076, 0.3363, 0.6023], ["Ga", 0.1673, 0.6653, 0.5626], ["Ga", 0.3342, 0.9998, 0.5607], ["Ga", 0.1662, 0.1662, 0.5601], ["Ga", 0.3327, 0.501, 0.5623], ["Ga", 0.4989, 0.8319, 0.5623], ["Ga", 0.5011, 0.3333, 0.5608], ["Ga", 0.6668, 0.6661, 0.561], ["Ga", 0.8319, 0.9987, 0.5607], ["Ga", 0.6678, 0.1672, 0.5619], ["Ga", 0.8333, 0.4991, 0.5613], ["Ga", 0.9997, 0.8319, 0.5604], ["Ga", 0.0014, 0.3346, 0.5604], ["N", 0.0, 0.5, 0.5473], ["N", 0.1667, 0.8333, 0.5473], ["N", 0.0, 0.0, 0.5473], ["N", 0.1667, 0.3333, 0.5473], ["N", 0.3333, 0.6667, 0.5473], ["N", 0.3333, 0.1667, 0.5473], ["N", 0.5, 0.5, 0.5473], ["N", 0.6667, 0.8333, 0.5473], ["N", 0.5, 0.0, 0.5473], ["N", 0.6667, 0.3333, 0.5473], ["N", 0.8333, 0.6667, 0.5473], ["N", 0.8333, 0.1667, 0.5473], ["Ga", 0.0, 0.5, 0.5041], ["Ga", 0.1667, 0.8333, 0.5041], ["Ga", 0.0, 0.0, 0.5041], ["Ga", 0.1667, 0.3333, 0.5041], ["Ga", 0.3333, 0.6667, 0.5041], ["Ga", 0.3333, 0.1667, 0.5041], ["Ga", 0.5, 0.5, 0.5041], ["Ga", 0.6667, 0.8333, 0.5041], ["Ga", 0.5, 0.0, 0.5041], ["Ga", 0.6667, 0.3333, 0.5041], ["Ga", 0.8333, 0.6667, 0.5041], ["Ga", 0.8333, 0.1667, 0.5041], ["N", 0.1667, 0.6667, 0.49], ["N", 0.3333, 1.0, 0.49], ["N", 0.1667, 0.1667, 0.49], ["N", 0.3333, 0.5, 0.49], ["N", 0.5, 0.8333, 0.49], ["N", 0.5, 0.3333, 0.49], ["N", 0.6667, 0.6667, 0.49], ["N", 0.8333, 1.0, 0.49], ["N", 0.6667, 0.1667, 0.49], ["N", 0.8333, 0.5, 0.49], ["N", 0.0, 0.8333, 0.49], ["N", 1.0, 0.3333, 0.49], ["Ga", 0.1667, 0.6667, 0.4469], ["Ga", 0.3333, 1.0, 0.4469], ["Ga", 0.1667, 0.1667, 0.4469], ["Ga", 0.3333, 0.5, 0.4469], ["Ga", 0.5, 0.8333, 0.4469], ["Ga", 0.5, 0.3333, 0.4469], ["Ga", 0.6667, 0.6667, 0.4469], ["Ga", 0.8333, 1.0, 0.4469], ["Ga", 0.6667, 0.1667, 0.4469], ["Ga", 0.8333, 0.5, 0.4469], ["Ga", 0.0, 0.8333, 0.4469], ["Ga", 1.0, 0.3333, 0.4469], ["N", 0.0, 0.5, 0.4328], ["N", 0.1667, 0.8333, 0.4328], ["N", 0.0, 0.0, 0.4328], ["N", 0.1667, 0.3333, 0.4328], ["N", 0.3333, 0.6667, 0.4328], ["N", 0.3333, 0.1667, 0.4328], ["N", 0.5, 0.5, 0.4328], ["N", 0.6667, 0.8333, 0.4328], ["N", 0.5, 0.0, 0.4328], ["N", 0.6667, 0.3333, 0.4328], ["N", 0.8333, 0.6667, 0.4328], ["N", 0.8333, 0.1667, 0.4328], ["Ga", 0.0, 0.5, 0.3896], ["Ga", 0.1667, 0.8333, 0.3896], ["Ga", 0.0, 0.0, 0.3896], ["Ga", 0.1667, 0.3333, 0.3896], ["Ga", 0.3333, 0.6667, 0.3896], ["Ga", 0.3333, 0.1667, 0.3896], ["Ga", 0.5, 0.5, 0.3896], ["Ga", 0.6667, 0.8333, 0.3896], ["Ga", 0.5, 0.0, 0.3896], ["Ga", 0.6667, 0.3333, 0.3896], ["Ga", 0.8333, 0.6667, 0.3896], ["Ga", 0.8333, 0.1667, 0.3896], ["N", 0.1667, 0.6667, 0.3755], ["N", 0.3333, 1.0, 0.3755], ["N", 0.1667, 0.1667, 0.3755], ["N", 0.3333, 0.5, 0.3755], ["N", 0.5, 0.8333, 0.3755], ["N", 0.5, 0.3333, 0.3755], ["N", 0.6667, 0.6667, 0.3755], ["N", 0.8333, 1.0, 0.3755], ["N", 0.6667, 0.1667, 0.3755], ["N", 0.8333, 0.5, 0.3755], ["N", 0.0, 0.8333, 0.3755], ["N", 1.0, 0.3333, 0.3755], ["H", 0.3333, 1.0, 0.353], ["H", 0.1667, 0.1667, 0.353], ["H", 0.3333, 0.5, 0.353], ["H", 0.5, 0.8333, 0.353], ["H", 0.6667, 0.6667, 0.353], ["H", 0.6667, 0.1667, 0.353], ["H", 0.8333, 0.5, 0.353], ["H", 0.0, 0.8333, 0.353], ["H", 1.0, 0.3333, 0.353], ["Ga", 0.9954, 0.502, 0.9985], ["Ga", 0.1736, 0.834, 0.9968], ["Ga", 0.9977, 0.0043, 0.9994], ["Ga", 0.1637, 0.3345, 0.0005], ["Ga", 0.3377, 0.67, 0.9999], ["Ga", 0.3305, 0.1669, 0.0035], ["Ga", 0.4951, 0.5011, 0.0011], ["Ga", 0.6682, 0.8383, 0.0014], ["Ga", 0.5016, 0.0108, 0.0017], ["Ga", 0.6658, 0.3407, 0.0033], ["Ga", 0.8292, 0.6736, 0.9989], ["Ga", 0.8324, 0.1712, 0.0023], ["N", 0.1677, 0.6667, 0.0119], ["N", 0.3297, 0.9997, 0.0151], ["N", 0.1638, 0.1681, 0.0148], ["N", 0.3303, 0.503, 0.0146], ["N", 0.501, 0.84, 0.0126], ["N", 0.4975, 0.3355, 0.0152], ["N", 0.6625, 0.6694, 0.014], ["N", 0.8327, 0.0023, 0.0148], ["N", 0.6683, 0.1754, 0.016], ["N", 0.8326, 0.5085, 0.0141], ["N", 0.0038, 0.8369, 0.0107], ["N", 0.9997, 0.3387, 0.0138], ["Ga", 0.1666, 0.6669, 0.0566], ["Ga", 0.3321, 0.9989, 0.0579], ["Ga", 0.1657, 0.1667, 0.0579], ["Ga", 0.3327, 0.5003, 0.0578], ["Ga", 0.4999, 0.8339, 0.0575], ["Ga", 0.4998, 0.3337, 0.0585], ["Ga", 0.6665, 0.6668, 0.0577], ["Ga", 0.8336, 0.0002, 0.058], ["Ga", 0.6669, 0.1677, 0.0586], ["Ga", 0.834, 0.5017, 0.0575], ["Ga", 0.0011, 0.8338, 0.0562], ["Ga", 0.0004, 0.3347, 0.0574], ["N", 0.0, 0.5, 0.0714], ["N", 0.1667, 0.8333, 0.0714], ["N", 0.0, 0.0, 0.0714], ["N", 0.1667, 0.3333, 0.0714], ["N", 0.3333, 0.6667, 0.0714], ["N", 0.3333, 0.1667, 0.0714], ["N", 0.5, 0.5, 0.0714], ["N", 0.6667, 0.8333, 0.0714], ["N", 0.5, 0.0, 0.0714], ["N", 0.6667, 0.3333, 0.0714], ["N", 0.8333, 0.6667, 0.0714], ["N", 0.8333, 0.1667, 0.0714], ["Ga", 0.0, 0.5, 0.1145], ["Ga", 0.1667, 0.8333, 0.1145], ["Ga", 0.0, 0.0, 0.1145], ["Ga", 0.1667, 0.3333, 0.1145], ["Ga", 0.3333, 0.6667, 0.1145], ["Ga", 0.3333, 0.1667, 0.1145], ["Ga", 0.5, 0.5, 0.1145], ["Ga", 0.6667, 0.8333, 0.1145], ["Ga", 0.5, 0.0, 0.1145], ["Ga", 0.6667, 0.3333, 0.1145], ["Ga", 0.8333, 0.6667, 0.1145], ["Ga", 0.8333, 0.1667, 0.1145], ["N", 0.1667, 0.6667, 0.1287], ["N", 0.3333, 1.0, 0.1287], ["N", 0.1667, 0.1667, 0.1287], ["N", 0.3333, 0.5, 0.1287], ["N", 0.5, 0.8333, 0.1287], ["N", 0.5, 0.3333, 0.1287], ["N", 0.6667, 0.6667, 0.1287], ["N", 0.8333, 1.0, 0.1287], ["N", 0.6667, 0.1667, 0.1287], ["N", 0.8333, 0.5, 0.1287], ["N", 0.0, 0.8333, 0.1287], ["N", 1.0, 0.3333, 0.1287], ["Ga", 0.1667, 0.6667, 0.1718], ["Ga", 0.3333, 1.0, 0.1718], ["Ga", 0.1667, 0.1667, 0.1718], ["Ga", 0.3333, 0.5, 0.1718], ["Ga", 0.5, 0.8333, 0.1718], ["Ga", 0.5, 0.3333, 0.1718], ["Ga", 0.6667, 0.6667, 0.1718], ["Ga", 0.8333, 1.0, 0.1718], ["Ga", 0.6667, 0.1667, 0.1718], ["Ga", 0.8333, 0.5, 0.1718], ["Ga", 0.0, 0.8333, 0.1718], ["Ga", 1.0, 0.3333, 0.1718], ["N", 0.0, 0.5, 0.1859], ["N", 0.1667, 0.8333, 0.1859], ["N", 0.0, 0.0, 0.1859], ["N", 0.1667, 0.3333, 0.1859], ["N", 0.3333, 0.6667, 0.1859], ["N", 0.3333, 0.1667, 0.1859], ["N", 0.5, 0.5, 0.1859], ["N", 0.6667, 0.8333, 0.1859], ["N", 0.5, 0.0, 0.1859], ["N", 0.6667, 0.3333, 0.1859], ["N", 0.8333, 0.6667, 0.1859], ["N", 0.8333, 0.1667, 0.1859], ["Ga", 0.0, 0.5, 0.2291], ["Ga", 0.1667, 0.8333, 0.2291], ["Ga", 0.0, 0.0, 0.2291], ["Ga", 0.1667, 0.3333, 0.2291], ["Ga", 0.3333, 0.6667, 0.2291], ["Ga", 0.3333, 0.1667, 0.2291], ["Ga", 0.5, 0.5, 0.2291], ["Ga", 0.6667, 0.8333, 0.2291], ["Ga", 0.5, 0.0, 0.2291], ["Ga", 0.6667, 0.3333, 0.2291], ["Ga", 0.8333, 0.6667, 0.2291], ["Ga", 0.8333, 0.1667, 0.2291], ["N", 0.1667, 0.6667, 0.2432], ["N", 0.3333, 1.0, 0.2432], ["N", 0.1667, 0.1667, 0.2432], ["N", 0.3333, 0.5, 0.2432], ["N", 0.5, 0.8333, 0.2432], ["N", 0.5, 0.3333, 0.2432], ["N", 0.6667, 0.6667, 0.2432], ["N", 0.8333, 1.0, 0.2432], ["N", 0.6667, 0.1667, 0.2432], ["N", 0.8333, 0.5, 0.2432], ["N", 0.0, 0.8333, 0.2432], ["N", 1.0, 0.3333, 0.2432], ["H", 0.3333, 1.0, 0.2657], ["H", 0.1667, 0.1667, 0.2657], ["H", 0.3333, 0.5, 0.2657], ["H", 0.5, 0.8333, 0.2657], ["H", 0.6667, 0.6667, 0.2657], ["H", 0.6667, 0.1667, 0.2657], ["H", 0.8333, 0.5, 0.2657], ["H", 0.0, 0.8333, 0.2657], ["H", 1.0, 0.3333, 0.2657], ["N", 0.1946, 0.276, 0.6575], ["Si", 0.8454, 0.092, 0.7243], ["Si", 0.1366, 0.3955, 0.8855], ["N", 0.2588, 0.0231, 0.8031], ["Si", 0.0103, 0.8489, 0.672], ["N", 0.3336, 0.7208, 0.7413], ["N", 0.8662, 0.084, 0.9049], ["N", 0.9298, 0.9199, 0.8798], ["N", 0.5134, 0.8302, 0.8149], ["N", 0.7968, 0.6511, 0.8543], ["N", 0.0617, 0.0716, 0.8232], ["N", 0.5023, 0.5016, 0.86], ["N", 0.2163, 0.7264, 0.8002], ["Si", 0.72, 0.3667, 0.8039], ["Si", 0.4648, 0.4927, 0.8965], ["N", 0.9831, 0.9734, 0.6578], ["Si", 0.7521, 0.7416, 0.931], ["N", 0.5799, 0.4069, 0.715], ["Si", 0.2269, 0.0428, 0.766], ["Si", 0.0092, 0.5205, 0.9221], ["Si", 0.5519, 0.2816, 0.6883], ["N", 0.4668, 0.3423, 0.9091], ["Si", 0.5987, 0.5323, 0.7855], ["N", 0.4644, 0.8618, 0.9159], ["N", 0.5359, 0.0206, 0.7578], ["N", 0.7832, 0.1491, 0.6961], ["N", 0.5112, 0.0688, 0.9618], ["N", 0.0804, 0.2365, 0.8673], ["Si", 0.2976, 0.7606, 0.9337], ["N", 0.3243, 0.1651, 0.9586], ["Si", 0.9651, 0.936, 0.7976], ["N", 0.9565, 0.5116, 0.9578], ["N", 0.2982, 0.465, 0.9051], ["N", 0.8354, 0.6599, 0.6652], ["N", 0.117, 0.6701, 0.7095], ["N", 0.8258, 0.2822, 0.8616], ["N", 0.819, 0.9186, 0.7276], ["Si", 0.7219, 0.4586, 0.7383], ["Si", 0.4522, 0.364, 0.8359], ["Si", 0.1636, 0.172, 0.9467], ["Si", 0.9027, 0.6775, 0.885], ["Si", 0.0042, 0.3231, 0.7734], ["N", 0.6103, 0.6498, 0.8106], ["Si", 0.4737, 0.4688, 0.7266], ["N", 0.559, 0.8956, 0.7084], ["Si", 0.5256, 0.0308, 0.8989], ["Si", 0.6902, 0.1717, 0.77], ["N", 0.0484, 0.4951, 0.7601], ["N", 0.8507, 0.4825, 0.7139], ["N", 0.5792, 0.6502, 0.9153], ["N", 0.9958, 0.3058, 0.8119], ["N", 0.712, 0.3433, 0.7657], ["Si", 0.8113, 0.518, 0.9456], ["Si", 0.6456, 0.6525, 0.8472], ["Si", 0.4368, 0.0702, 0.7344], ["Si", 0.0321, 0.0963, 0.8912], ["N", 0.0471, 0.3806, 0.7073], ["N", 0.5886, 0.7806, 0.761], ["N", 0.0312, 0.8719, 0.7097], ["N", 0.2466, 0.8565, 0.9552], ["N", 0.3666, 0.6586, 0.9528], ["Si", 0.6964, 0.7491, 0.7396], ["Si", 0.151, 0.3171, 0.7221], ["N", 0.9388, 0.1969, 0.6533], ["N", 0.6575, 0.3502, 0.9563], ["Si", 0.6691, 0.1879, 0.9491], ["Si", 0.3479, 0.3337, 0.6739], ["Si", 0.7142, 0.1345, 0.8418], ["N", 0.0429, 0.7034, 0.8622], ["N", 0.8207, 0.0603, 0.843], ["N", 0.9473, 0.4528, 0.6606], ["N", 0.354, 0.2029, 0.8552], ["Si", 0.2935, 0.7396, 0.7043], ["Si", 0.3196, 0.4762, 0.9445], ["N", 0.8823, 0.4892, 0.82], ["N", 0.7072, 0.8635, 0.9469], ["N", 0.678, 0.1737, 0.9118], ["N", 0.4916, 0.0147, 0.6605], ["Si", 0.0137, 0.505, 0.7231], ["N", 0.6459, 0.7745, 0.6598], ["Si", 0.1711, 0.6619, 0.8708], ["Si", 0.3467, 0.1822, 0.8931], ["Si", 0.5139, 0.8455, 0.8524], ["N", 0.0006, 0.3688, 0.9101], ["Si", 0.5344, 0.7662, 0.9315], ["N", 0.5627, 0.1613, 0.7094], ["N", 0.1801, 0.3294, 0.958], ["Si", 0.8439, 0.2355, 0.897], ["N", 0.7893, 0.6519, 0.9564], ["Si", 0.8445, 0.0448, 0.9442], ["N", 0.4993, 0.4801, 0.6603], ["Si", 0.8313, 0.4946, 0.6754], ["N", 0.1781, 0.8664, 0.7588], ["N", 0.6896, 0.1955, 0.8087], ["N", 0.3115, 0.3146, 0.8121], ["N", 0.0581, 0.0165, 0.7644], ["N", 0.9948, 0.0492, 0.9574], ["Si", 0.6057, 0.055, 0.6905], ["N", 0.0306, 0.1394, 0.7107], ["N", 0.8492, 0.1842, 0.7569], ["N", 0.3177, 0.3793, 0.709], ["N", 0.8087, 0.9102, 0.7964], ["N", 0.3165, 0.9234, 0.7087], ["Si", 0.2161, 0.6239, 0.7704], ["N", 0.3362, 0.7352, 0.8552], ["Si", 0.299, 0.4105, 0.7834], ["N", 0.1083, 0.4933, 0.8586], ["N", 0.1537, 0.3236, 0.7602], ["N", 0.5926, 0.4069, 0.8114], ["Si", 0.9939, 0.1731, 0.8332], ["N", 0.1697, 0.655, 0.9095], ["Si", 0.3352, 0.0042, 0.6732], ["N", 0.798, 0.155, 0.961], ["Si", 0.7915, 0.9425, 0.8696], ["N", 0.8697, 0.5431, 0.9091], ["Si", 0.0372, 0.1376, 0.6689], ["N", 0.3573, 0.693, 0.6744], ["N", 0.6368, 0.7964, 0.8636], ["Si", 0.9938, 0.98, 0.7298], ["N", 0.723, 0.6083, 0.756], ["N", 0.5835, 0.6493, 0.7091], ["Si", 0.9266, 0.3035, 0.678], ["Si", 0.5058, 0.8575, 0.7454], ["N", 0.3818, 0.1892, 0.6724], ["N", 0.4604, 0.4641, 0.9598], ["Si", 0.6406, 0.8083, 0.7969], ["N", 0.1808, 0.1387, 0.9099], ["N", 0.3867, 0.0588, 0.9074], ["Si", 0.2384, 0.1403, 0.8242], ["N", 0.677, 0.3597, 0.6625], ["N", 0.3533, 0.1515, 0.7448], ["Si", 0.6484, 0.629, 0.6727], ["Si", 0.162, 0.8424, 0.7958], ["Si", 0.4857, 0.3359, 0.9466], ["N", 0.4508, 0.4671, 0.7636], ["Si", 0.3565, 0.0283, 0.9458], ["Si", 0.9274, 0.6597, 0.8316], ["N", 0.5716, 0.015, 0.8634], ["N", 0.8918, 0.8102, 0.9043], ["Si", 0.1438, 0.825, 0.7238], ["N", 0.9933, 0.7923, 0.8064], ["Si", 0.5268, 0.7576, 0.6855], ["Si", 0.9577, 0.4032, 0.8378], ["N", 0.1727, 0.8807, 0.6586], ["N", 0.2923, 0.5567, 0.7947], ["Si", 0.3381, 0.7002, 0.8173]]}, "definitions": "The barrier for holes is the channel's valence edge less the insulator's, and that for electrons is the insulator's conduction edge less the channel's. By our own rule, the glass's valence edge passes over one filled level for every 20 anions, which in oxides usually puts it 0.2 to 0.7 eV under the highest, and with nitrogen can put it further. Its conduction edge passes over up to as many empty levels that are spread over fewer than ten atoms.", "run_times": ["r²SCAN and HSE06 on the channel's crystal (4 atoms): 11 s on 16 vCPUs (Intel Xeon).", "melt, quench and vibrations of the glass with PET-MAD, 6 runs (133 atoms): 1,193 to 2,616 s each on 4 vCPUs (AMD EPYC, Intel Xeon).", "r²SCAN relaxation of the glass in the DFT code, 4 runs (133 atoms): 79 to 290 s each on 16 vCPUs (AMD EPYC, Intel Xeon).", "levels of the glass in the DFT code, once with HSE06 and twice with dielectric-dependent PBE0, 4 runs (133 atoms): 159 to 554 s each on 16 vCPUs (AMD EPYC).", "r²SCAN relaxation of the glass in the DFT code, with no result, 2 runs: 426 to 489 s each on 16 vCPUs (AMD EPYC, Intel Xeon).", "melt and quench of the insulator on the channel with PET-MAD, 10 runs (314 atoms): 800 to 1,929 s each on 16 vCPUs (AMD EPYC, Intel Xeon).", "r²SCAN relaxation of the stack in the DFT code, 10 runs (404 atoms): 319 to 2,938 s each on 16 vCPUs (AMD EPYC, Intel Xeon)."]}